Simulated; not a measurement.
{"formula": "MgCd2ZnO4", "space_group": "Imma", "property": "effective masses", "method": {"name": "r²SCAN without spin–orbit coupling or phonons, as the bare bands' conductivity masses, averaged over each edge's carriers at 300 K", "program": "The DFT code and BoltzTraP2 26.3.1"}, "notes": ["A carrier's mass is the harmonic mean over directions.", "The distance to the next band is the least at one k-point, among the states within 0.1 eV of the edge.", "The remaining notes are on the crystal's structure and ground state.", "The gap of an oxide of Zn, Cd, In or tetravalent Sn in r²SCAN is often half the real one."], "caution": "Some of these results are doubtful; see the notes after them.", "values": {"electron_mass_mₑ": 0.21, "electron_masses_by_direction_mₑ": {"along b": 0.21, "along c": 0.21, "along a": 0.21}, "electron_density_of_states_mass_mₑ": 0.21, "effective_density_of_conduction_states_at_300_K_per_cm3": 2.4e+18, "conduction_bottom_at": "Γ", "distance_to_the_next_conduction_band_eV": 3.61, "hole_mass_mₑ": 0.98, "hole_masses_by_direction_mₑ": {"along c": 0.65, "along a": 1.1, "along b": 1.5}, "hole_density_of_states_mass_mₑ": 2.8, "effective_density_of_valence_states_at_300_K_per_cm3": 1.2e+20, "valence_top_at": "Γ", "distance_to_the_next_valence_band_eV": 0.0}, "structure": {"cell": {"a": 6.327, "b": 6.345, "c": 8.975}, "sites": [["Mg", "4c", 0.25, 0.25, 0.25], ["Cd", "4a", 0, 0, 0], ["Cd", "4d", 0.25, 0.25, 0.75], ["Zn", "4b", 0, 0, 0.5], ["O", "8h", 0, 0.0206, 0.2577], ["O", "8i", 0.2314, 0.25, 0.4894]], "relaxed_in": "r²SCAN", "starting_structure": "a calculated one from the Alexandria database"}, "ground_state": {"method": "r²SCAN", "program": "dft", "energy_above_hull_meV_per_atom": 77, "magnetic_order": "none"}, "notes_on_the_results": {"notes": ["The gap of these bands, 0.99 eV, is well under HSE06's with spin–orbit coupling, 1.91, so a light band's mass is probably too light."], "on_the_method": {"known_error": "These bands' gap is far from HSE06's, which our tests don't cover, and a light band's mass can then be off by a factor of two or more."}}, "run_times": {"this_property": ["r²SCAN single point with band energies, 6 runs (16 atoms, 5×5×5 k-mesh): from 8 s (bands at 58 k-points) to 18 s (bands at 320 k-points) on 16 vCPUs (AMD EPYC), summing to 72 s.", "BoltzTraP2, band interpolation and Boltzmann transport (16 atoms, 5 bands, 820 irreducible k-points): 27 s on 4 vCPUs (Intel Xeon).", "Together these used 21 vCPU-minutes."]}}